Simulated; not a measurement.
{"material": "amorphous SiO₂/largely crystalline HfO₂ with an oxide layer of 75% Ac and 25% Ga", "family": "dipole layers between amorphous silica and largely crystalline hafnia", "design": {"dopant": "Ac", "codopant": "Ga", "share": 25}, "added_cations_1e14_per_cm2": {"Ac": 5.44, "Ga": 1.81}, "method": "Learned potentials made this structure. NEP89 quenched the two films, and PET-MAD relaxed them, and then, with every mass set to 25 u, melted the middle of the stack at 5000 K, held it at 3200 K for 4.5 ps, cooled it to 1400 K in 9 ps and then to 100 K, and relaxed it. r²SCAN at 500 eV (PAW, Γ point, dipole correction) then relaxed it for up to 12 steps, towards 0.12 eV/Å. Atoms tagged 0 stayed where the potentials put them, and those tagged 2 moved as one body. The undoped stacks' and crystalline oxides' values were calculated beforehand in the DFT code, with the same PAW files. A threshold shift is the vacuum step of a blank, which is the same stack with a layer of HfO₂, less this stack's.", "check_against_measurements": "This method missed its check: for six elements, differences between mean shifts were 0.32 V off, where 0.25 was allowed and predicting no change gives 0.44. That supports a large change's direction, and not its size. The other quantities are unchecked. No measured shift was compared for Ac. No measured shift was compared for Ga.", "limits": "There is no silicon channel, gate metal or fixed charge, and the layer was put at the interface by hand. The potentials have no explicit long-range electrostatics. PET-MAD's energies favour large dipoles more than r²SCAN's do, so it probably exaggerates differences between layers. The slab's free faces can set its gap. The melt's height is fixed by an assumed volume for each oxide, which the added thickness mostly repeats.", "note": "This is one small glass. Its step scatters from glass to glass by 0.6 to 1.2 V, depending on the layer, so only the mean of many is a prediction. A state's shares are as the DFT code divides it among the atoms, and another division would give other shares.", "zero_of_the_shifts": "The blank only adds HfO₂ to HfO₂, which should shift nothing, yet its vacuum step lies 0.26 ± 0.05 V from that of the stack with no layer, for an unknown cause. So the zero of these shifts is unsure by about that much, and those from the blank were mostly more negative than the measured ones.", "threshold_shift_of_all_cells_V": {"mean": -0.491, "standard_error": 0.072, "cells": 126, "mean_from_the_stack_with_no_layer": -0.238}, "r2SCAN": {"vacuum_step_hafnia_less_silica_eV": -1.764, "slab_gap_eV": 3.903, "highest_filled_state_shares": {"O": 0.95, "Si": 0.04, "Hf": 0.0, "Ac": 0.01, "Ga": 0.0}, "lowest_empty_state_shares": {"O": 0.6, "Si": 0.09, "Hf": 0.1, "Ac": 0.16, "Ga": 0.04}, "threshold_shift_V": -0.06, "largest_force_left_eV_per_angstrom": 0.064, "dopants": {"Ac": {"effective_coordination_number": 5.65, "oxygen_bond_angstrom": 2.526, "share_of_its_oxygens_on_Si": 0.3, "share_of_its_oxygens_on_Hf": 0.59}, "Ga": {"effective_coordination_number": 3.98, "oxygen_bond_angstrom": 1.867, "share_of_its_oxygens_on_Si": 0.5, "share_of_its_oxygens_on_Hf": 0.25}}, "Si_O_Si_bridges": 43, "oxygens_on_one_Si": 9, "O_O_bonds": 0}, "structure_from_the_learned_potentials": {"cell_angstrom": [10.5, 10.5, 30.0], "elements": "O Si O O O O O O Si Si O O O Si O O O Si O O Si O O O Si Si O Si Si Si Si O O O O O O Si Si O Si O Si O O O O O Si Si O O O Si O O O Si O O Si O Si O O Si Si O O O O O Hf O O O Hf O O O O O O O O O Hf O Hf O O O O O O O Hf O O O O O Hf O Hf O O O Hf O Hf Hf Hf O O O Hf O Hf Hf O O O Hf Hf O Hf O Hf O O Hf O O O Hf O Hf Hf Hf O Hf O O O Ac O O Ac Ga O Ac O Ac O O O O O Ac O O Ga Ac", "tags": "11000011000111110101000110110001100010001001010111000100100101010110100021211122221122221212212211122111121222221212111121122122212211111212211111111111111111111111", "positions_angstrom": [[9.876, 3.215, 12.321], [0.658, 1.352, 9.465], [7.84, 9.416, 5.908], [8.157, 5.403, 7.698], [1.144, 0.239, 6.155], [3.814, 4.537, 5.896], [5.152, 8.752, 10.548], [7.757, 9.484, 10.396], [5.002, 1.686, 6.431], [2.759, 5.348, 6.858], [5.724, 2.92, 5.685], [2.857, 1.885, 12.376], [3.565, 0.974, 9.926], [2.739, 0.693, 11.277], [6.976, 3.438, 11.752], [4.77, 8.45, 13.263], [7.448, 3.324, 9.206], [0.025, 4.066, 11.062], [1.737, 1.59, 8.277], [2.504, 5.942, 13.829], [8.158, 5.497, 6.07], [0.932, 2.723, 5.957], [3.029, 6.828, 6.277], [9.43, 4.846, 10.119], [10.374, 8.687, 11.946], [9.995, 9.21, 8.961], [10.197, 8.452, 10.399], [10.026, 2.864, 13.917], [6.322, 9.556, 6.474], [4.019, 7.942, 6.892], [8.679, 4.283, 8.748], [5.68, 5.478, 10.089], [9.664, 9.77, 12.791], [1.177, 5.092, 6.757], [6.14, 9.698, 8.092], [0.122, 8.522, 5.912], [0.774, 7.55, 12.606], [4.744, 5.787, 8.754], [5.435, 4.437, 6.139], [9.903, 0.354, 9.01], [6.33, 3.931, 10.394], [5.652, 0.36, 5.814], [0.051, 3.935, 6.535], [3.144, 0.647, 14.667], [9.838, 3.474, 7.93], [4.924, 3.131, 10.174], [8.956, 8.503, 7.948], [1.222, 0.481, 10.741], [1.943, 6.369, 12.393], [4.935, 1.698, 9.498], [4.578, 7.365, 8.329], [5.369, 8.294, 6.06], [9.338, 4.465, 5.581], [4.118, 8.45, 11.776], [8.583, 6.984, 5.67], [2.973, 9.179, 6.802], [0.495, 2.816, 10.142], [1.333, 9.26, 6.759], [5.412, 1.902, 7.976], [3.15, 3.324, 14.754], [9.041, 8.372, 6.326], [3.132, 9.771, 11.926], [1.845, 1.586, 6.657], [8.887, 1.796, 14.395], [5.596, 4.886, 7.701], [2.588, 2.022, 13.997], [6.324, 9.626, 9.748], [3.397, 1.702, 6.248], [3.142, 7.132, 11.539], [3.217, 5.222, 8.441], [0.969, 8.95, 8.316], [6.674, 5.241, 5.441], [6.512, 7.779, 24.133], [5.158, 2.637, 16.802], [10.468, 6.041, 24.506], [4.176, 2.616, 20.775], [8.067, 9.567, 19.021], [6.878, 7.795, 18.797], [2.41, 9.537, 24.554], [5.215, 9.528, 24.503], [2.729, 4.281, 22.73], [0.009, 4.292, 22.543], [6.623, 9.544, 20.558], [4.574, 4.614, 18.563], [2.411, 6.031, 24.548], [7.985, 0.782, 22.742], [6.511, 0.78, 24.13], [7.657, 9.533, 24.56], [0.284, 4.07, 20.479], [0.016, 0.784, 22.546], [9.454, 4.28, 18.993], [10.461, 2.544, 24.497], [2.735, 0.782, 22.738], [1.411, 9.663, 20.571], [5.266, 7.774, 22.545], [7.987, 7.786, 22.749], [2.893, 9.423, 19.164], [6.705, 6.115, 20.702], [7.857, 2.924, 17.133], [5.258, 4.278, 22.537], [2.405, 2.536, 24.548], [9.486, 0.797, 18.805], [5.49, 0.804, 20.409], [4.088, 9.405, 20.899], [6.204, 4.256, 17.136], [0.017, 7.798, 22.554], [2.528, 5.553, 16.8], [7.981, 4.288, 22.737], [3.849, 6.031, 23.02], [7.652, 2.533, 24.548], [9.099, 6.036, 23.033], [1.261, 4.285, 24.126], [3.095, 6.082, 18.721], [5.264, 0.775, 22.542], [9.686, 6.062, 20.84], [5.214, 6.024, 24.498], [8.134, 6.091, 19.239], [6.908, 0.828, 18.792], [5.504, 7.801, 20.42], [0.168, 7.928, 20.434], [5.21, 2.532, 24.496], [4.264, 7.858, 18.637], [6.106, 0.601, 13.616], [1.267, 7.786, 24.136], [1.262, 0.785, 24.131], [8.083, 9.617, 16.956], [3.85, 9.532, 23.025], [7.657, 6.03, 24.557], [9.095, 2.537, 23.023], [4.182, 0.505, 18.903], [10.467, 9.544, 24.517], [3.845, 2.532, 23.019], [9.387, 2.477, 20.889], [1.671, 4.834, 19.309], [7.797, 5.823, 17.194], [8.085, 2.504, 19.173], [1.736, 7.568, 19.191], [6.507, 4.281, 24.125], [0.218, 0.782, 20.445], [9.103, 9.537, 23.037], [2.736, 7.784, 22.741], [5.446, 4.256, 20.484], [1.366, 2.351, 20.163], [9.349, 9.54, 20.821], [4.075, 6.044, 20.753], [0.022, 4.852, 16.8], [1.167, 5.131, 11.592], [9.397, 7.797, 18.897], [6.257, 7.72, 16.426], [3.419, 5.104, 15.181], [1.727, 0.028, 17.946], [7.795, 1.082, 12.029], [5.194, 9.637, 15.854], [0.038, 0.622, 16.403], [10.031, 4.232, 14.713], [0.927, 1.981, 14.185], [6.035, 0.723, 10.196], [5.182, 5.477, 15.784], [0.799, 2.665, 17.044], [3.006, 2.446, 18.101], [6.952, 4.289, 19.071], [6.678, 2.495, 20.671], [4.621, 10.087, 14.144], [6.738, 1.032, 15.959]]}, "structure_after_r2SCAN": {"cell_angstrom": [10.5, 10.5, 30.0], "elements": "O Si O O O O O O Si Si O O O Si O O O Si O O Si O O O Si Si O Si Si Si Si O O O O O O Si Si O Si O Si O O O O O Si Si O O O Si O O O Si O O Si O Si O O Si Si O O O O O Hf O O O Hf O O O O O O O O O Hf O Hf O O O O O O O Hf O O O O O Hf O Hf O O O Hf O Hf Hf Hf O O O Hf O Hf Hf O O O Hf Hf O Hf O Hf O O Hf O O O Hf O Hf Hf Hf O Hf O O O Ac O O Ac Ga O Ac O Ac O O O O O Ac O O Ga Ac", "tags": "11000011000111110101000110110001100010001001010111000100100101010110100021211122221122221212212211122111121222221212111121122122212211111212211111111111111111111111", "positions_angstrom": [[9.879, 3.211, 12.128], [0.667, 1.348, 9.447], [7.84, 9.416, 5.908], [8.157, 5.403, 7.698], [1.144, 0.239, 6.155], [3.814, 4.537, 5.896], [5.285, 8.702, 10.521], [7.877, 9.476, 10.286], [5.002, 1.686, 6.431], [2.759, 5.348, 6.858], [5.724, 2.92, 5.685], [3.122, 1.784, 12.183], [3.629, 0.816, 9.772], [2.82, 0.586, 11.142], [6.984, 3.494, 11.751], [4.805, 8.394, 13.185], [7.448, 3.324, 9.206], [0.081, 4.089, 10.94], [1.737, 1.59, 8.277], [2.657, 5.856, 13.648], [8.158, 5.497, 6.07], [0.932, 2.723, 5.957], [3.029, 6.828, 6.277], [9.457, 4.889, 10.065], [10.474, 8.607, 11.929], [9.995, 9.21, 8.961], [10.266, 8.431, 10.382], [10.19, 2.912, 13.705], [6.322, 9.556, 6.474], [4.019, 7.942, 6.892], [8.679, 4.283, 8.748], [5.652, 5.452, 10.089], [9.76, 9.633, 12.833], [1.177, 5.092, 6.757], [6.14, 9.698, 8.092], [0.122, 8.522, 5.912], [0.91, 7.473, 12.534], [4.744, 5.787, 8.754], [5.435, 4.437, 6.139], [9.903, 0.354, 9.01], [6.309, 3.92, 10.394], [5.652, 0.36, 5.814], [0.051, 3.935, 6.535], [3.196, 0.616, 14.523], [9.838, 3.474, 7.93], [4.93, 3.067, 10.18], [8.956, 8.503, 7.948], [1.258, 0.502, 10.716], [2.072, 6.304, 12.239], [4.975, 1.64, 9.486], [4.578, 7.365, 8.329], [5.369, 8.294, 6.06], [9.338, 4.465, 5.581], [4.194, 8.384, 11.685], [8.583, 6.984, 5.67], [2.973, 9.179, 6.802], [0.557, 2.841, 10.04], [1.333, 9.26, 6.759], [5.412, 1.902, 7.976], [3.472, 3.299, 14.453], [9.041, 8.372, 6.326], [3.131, 9.639, 11.762], [1.845, 1.586, 6.657], [9.141, 1.768, 14.195], [5.596, 4.886, 7.701], [2.8, 2.022, 13.771], [6.41, 9.611, 9.722], [3.397, 1.702, 6.248], [3.262, 7.053, 11.372], [3.217, 5.222, 8.441], [0.969, 8.95, 8.316], [6.674, 5.241, 5.441], [6.947, 7.834, 23.655], [5.467, 2.757, 16.408], [10.903, 6.095, 24.029], [4.588, 2.672, 20.32], [8.452, 9.596, 18.545], [7.25, 7.842, 18.273], [2.845, 9.591, 24.076], [5.65, 9.583, 24.025], [3.164, 4.336, 22.252], [0.444, 4.347, 22.065], [7.032, 9.588, 20.091], [4.978, 4.716, 18.15], [2.846, 6.086, 24.07], [8.419, 0.837, 22.264], [6.945, 0.834, 23.652], [8.091, 9.588, 24.082], [0.649, 4.119, 20.016], [0.45, 0.838, 22.068], [9.836, 4.349, 18.522], [10.895, 2.598, 24.019], [3.169, 0.836, 22.261], [1.841, 9.639, 20.295], [5.7, 7.828, 22.067], [8.422, 7.841, 22.271], [3.272, 9.492, 18.827], [7.106, 6.193, 20.243], [8.171, 2.976, 16.706], [5.693, 4.333, 22.059], [2.839, 2.59, 24.071], [9.806, 0.862, 18.322], [5.878, 0.858, 19.917], [4.52, 9.494, 20.456], [6.572, 4.327, 16.709], [0.452, 7.852, 22.076], [2.964, 5.561, 16.45], [8.416, 4.342, 22.259], [4.284, 6.085, 22.542], [8.086, 2.588, 24.07], [9.534, 6.091, 22.555], [1.696, 4.34, 23.649], [3.498, 6.171, 18.325], [5.699, 0.83, 22.064], [10.055, 6.126, 20.383], [5.648, 6.079, 24.021], [8.509, 6.163, 18.758], [7.27, 0.86, 18.329], [5.921, 7.862, 19.928], [0.56, 7.976, 19.96], [5.644, 2.586, 24.018], [4.618, 7.927, 18.286], [6.177, 0.522, 13.394], [1.702, 7.841, 23.659], [1.696, 0.84, 23.653], [8.513, 9.648, 16.486], [4.285, 9.587, 22.547], [8.091, 6.084, 24.08], [9.529, 2.591, 22.545], [4.528, 0.568, 18.45], [10.901, 9.599, 24.04], [4.28, 2.587, 22.541], [9.794, 2.507, 20.402], [2.057, 4.937, 18.92], [8.181, 5.881, 16.721], [8.486, 2.561, 18.703], [2.091, 7.674, 18.674], [6.942, 4.335, 23.647], [0.703, 0.791, 19.842], [9.538, 9.591, 22.559], [3.17, 7.839, 22.264], [5.854, 4.316, 20.017], [1.773, 2.446, 19.796], [9.771, 9.596, 20.312], [4.471, 6.097, 20.33], [0.454, 4.99, 16.398], [1.261, 5.1, 11.444], [9.793, 7.837, 18.411], [6.83, 7.743, 15.73], [3.817, 5.078, 14.844], [1.877, 0.239, 17.98], [7.924, 1.133, 11.897], [5.421, 9.579, 15.703], [0.377, 0.629, 16.002], [10.177, 4.326, 14.395], [1.144, 2.102, 13.854], [6.099, 0.698, 10.182], [5.57, 5.531, 15.33], [1.132, 2.735, 16.639], [3.326, 2.587, 17.737], [7.356, 4.367, 18.636], [7.074, 2.546, 20.189], [4.732, 10.053, 14.066], [6.985, 1.048, 15.707]]}, "run_times": ["melt and quench of 2 cells with the learned potential PET-MAD, 64 runs (164 atoms): 3,773 to 7,438 s each on 4 vCPUs (AMD EPYC).", "r²SCAN relaxation, 128 runs (164 atoms): 340 to 8,489 s each on 16 vCPUs (AMD EPYC, Intel Xeon).", "HSE06 single point, 4 runs (164 atoms): 819 to 1,460 s each on 16 vCPUs (AMD EPYC)."]}